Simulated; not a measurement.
{"material": "amorphous Sc₀.₉Lu₀.₁O₁.₅ on GaN", "family": "amorphous insulators on GaN and silicon carbide", "design": {"channel": "GaN", "host": "Sc", "guest": "Lu", "share": 0.1, "nitrogen": 0}, "what": "one cell of amorphous Sc₀.₉Lu₀.₁O₁.₅", "formula": "Lu4Sc38O63", "method": "Quenched from the melt with the learned potential PET-MAD, which also gave the vibrations, and relaxed with its cell in r²SCAN (our DFT code). The gap with vibrations is from one snapshot, so its difference from the gap at rest is noisy. A gap is at Γ. It passes over one filled level for every 20 anions, and up to as many empty ones that are spread over fewer than ten atoms. Our DFT code is version 0.2.0, and VASP is version 6.6.1, in our patched build r10. PET-MAD gives forces in two ways, as the gradient of its energy and by a quicker direct prediction, which needn't agree with it. This cell was quenched with the gradient, and the glasses in the method's own check against measurements with the direct forces. The optical permittivity is from r²SCAN in VASP.", "check_against_measurements": {"summary": "Barriers for holes were compared with 18 photoemission values from three groups, mostly of simple oxides on GaN. A change of insulator within one group's values was 0.63 eV off, against 1.03 eV for predicting no change, but among the metal oxides alone it was hardly better than predicting no change. Barriers for electrons failed the same check (1.6 eV off, no better than no change), and oxynitrides, the interface's own dipole and the other properties are unchecked.", "properties": {"barrier for holes": {"bar": "missed, with an error in a change of 0.63 eV, where 0.5 was allowed and predicting no change gives 1.03", "least_change_taken_as_resolved": "0.65 eV"}}, "failed": {"barrier for electrons": "an error in a change of 1.63 eV, against a bar of 0.50 and 1.60 for predicting no change"}}, "known_limit": "Against 12 measured cases on GaN and SiC, ten of this method's conduction edges were within about 0.8 eV, as often high as low. MgO's was about 3 eV too low, and that of an oxide of Al and Ti 1.5 eV too high. So a change in the barrier for electrons between insulators was no better than predicting none.", "caveats": ["By our own rule, a cell is partly crystallised if its cations' strongest Bragg peak is over half a perfect crystal's. Glassy ones have 0.15 to 0.4 of it, and some lie between.", "The hybrid's gaps of these glasses can miss those of real films by about 2 eV either way. Silica's is 9.9 eV against a measured 8.9 (Afanas'ev and Stesmans, 2000), and MgO's barriers on GaN are 2.3 eV for holes and 0.1 for electrons, against a measured 1.2 and 2.8 (Supardan and colleagues, 2019)."], "quench_ps": 14.1, "partly_crystallised": false, "density_g_cm3": 4.278, "optical_permittivity_zz": 4.168, "gap_ev": {"r2scan": 4.24, "hse06": 5.479, "dielectric_dependent_pbe0": 6.142, "dielectric_dependent_pbe0_with_vibrations": 5.622}, "cations": {"Lu": {"anions_around": 7.0, "median_bond_angstrom": 2.275}, "Sc": {"anions_around": 5.711, "median_bond_angstrom": 2.104}}, "largest_force_left_ev_angstrom": 0.049, "structure_from_learned_potential": {"lattice_angstrom": [[10.927, 0.0, 0.0], [0.0, 10.927, 0.0], [0.0, 0.0, 10.927]], "sites_fractional": [["Sc", 0.4617, 0.0791, 0.8546], ["O", 0.9053, 0.1665, 0.384], ["O", 0.4438, 0.6507, 0.6544], ["Sc", 0.6916, 0.5022, 0.5588], ["Sc", 0.7462, 0.8052, 0.1884], ["O", 0.2788, 0.9172, 0.599], ["O", 0.0101, 0.789, 0.5941], ["Sc", 0.0948, 0.3734, 0.244], ["O", 0.9945, 0.6765, 0.3791], ["O", 0.7273, 0.1288, 0.1631], ["O", 0.6553, 0.698, 0.8722], ["O", 0.2769, 0.0242, 0.85], ["O", 0.992, 0.2952, 0.6399], ["O", 0.1714, 0.2305, 0.3475], ["Sc", 0.2905, 0.9142, 0.1819], ["Lu", 0.5673, 0.4505, 0.2685], ["Sc", 0.2624, 0.5282, 0.0895], ["O", 0.1307, 0.2445, 0.8414], ["Sc", 0.6028, 0.3198, 0.7686], ["Sc", 0.8845, 0.5123, 0.0416], ["O", 0.5184, 0.0064, 0.0364], ["Sc", 0.9085, 0.4614, 0.7462], ["Sc", 0.1385, 0.8462, 0.4847], ["Sc", 0.9538, 0.1954, 0.8122], ["O", 0.6304, 0.9291, 0.2916], ["O", 0.5462, 0.8978, 0.5612], ["O", 0.4435, 0.12, 0.3822], ["Sc", 0.7771, 0.0361, 0.3457], ["O", 0.0803, 0.5209, 0.7322], ["O", 0.2871, 0.1965, 0.5915], ["O", 0.4495, 0.5023, 0.1071], ["O", 0.3961, 0.8471, 0.3447], ["Sc", 0.3248, 0.7721, 0.712], ["Sc", 0.8315, 0.7753, 0.8805], ["O", 0.831, 0.1179, 0.6766], ["Sc", 0.6697, 0.0316, 0.6355], ["O", 0.9182, 0.4086, 0.1939], ["O", 0.8764, 0.5625, 0.5794], ["O", 0.2349, 0.4382, 0.5861], ["Sc", 0.8349, 0.2479, 0.5333], ["Lu", 0.0382, 0.7645, 0.1718], ["O", 0.3678, 0.2414, 0.9045], ["Lu", 0.0517, 0.0691, 0.2939], ["Sc", 0.2003, 0.0709, 0.6861], ["Sc", 0.1367, 0.2947, 0.5163], ["Sc", 0.8411, 0.7436, 0.5206], ["O", 0.0768, 0.0253, 0.5235], ["Sc", 0.0912, 0.6266, 0.8883], ["O", 0.2571, 0.7295, 0.1473], ["O", 0.7989, 0.8337, 0.7108], ["Sc", 0.5658, 0.8409, 0.97], ["Sc", 0.8693, 0.5486, 0.3192], ["Sc", 0.5787, 0.7694, 0.4087], ["Sc", 0.8718, 0.2432, 0.0959], ["O", 0.2506, 0.5142, 0.9035], ["O", 0.8008, 0.9346, 0.4999], ["O", 0.3383, 0.0941, 0.1702], ["O", 0.041, 0.2017, 0.1433], ["O", 0.6071, 0.2106, 0.9221], ["O", 0.8668, 0.6638, 0.155], ["O", 0.8784, 0.1193, 0.9585], ["O", 0.8993, 0.3575, 0.9194], ["O", 0.6629, 0.6828, 0.5632], ["O", 0.6696, 0.163, 0.4896], ["O", 0.5258, 0.1561, 0.6885], ["O", 0.7268, 0.4374, 0.3953], ["O", 0.2533, 0.3345, 0.1222], ["O", 0.5819, 0.7314, 0.1147], ["Sc", 0.1241, 0.9124, 0.9064], ["O", 0.7007, 0.4753, 0.1044], ["O", 0.9011, 0.9258, 0.2472], ["Sc", 0.5899, 0.575, 0.0056], ["Sc", 0.3938, 0.5195, 0.5352], ["O", 0.5464, 0.4449, 0.8815], ["O", 0.6295, 0.9784, 0.8176], ["Sc", 0.4802, 0.3293, 0.012], ["O", 0.0385, 0.0175, 0.7789], ["O", 0.1868, 0.7643, 0.8216], ["O", 0.0727, 0.5655, 0.0666], ["O", 0.7417, 0.7022, 0.3515], ["O", 0.1503, 0.9732, 0.0763], ["O", 0.2348, 0.6774, 0.4947], ["O", 0.5158, 0.2722, 0.188], ["Sc", 0.3094, 0.6699, 0.3204], ["Sc", 0.2211, 0.3921, 0.7785], ["O", 0.1536, 0.8935, 0.3063], ["O", 0.5278, 0.407, 0.6108], ["Sc", 0.485, 0.24, 0.5225], ["O", 0.4276, 0.3693, 0.3983], ["Sc", 0.0749, 0.5713, 0.5296], ["O", 0.8937, 0.5991, 0.8712], ["Sc", 0.7112, 0.0614, 0.9748], ["Sc", 0.5954, 0.7694, 0.7109], ["Sc", 0.9352, 0.9612, 0.6336], ["Lu", 0.2108, 0.1698, 0.0143], ["O", 0.4488, 0.8313, 0.8252], ["O", 0.2251, 0.5156, 0.2756], ["O", 0.7559, 0.3708, 0.6773], ["O", 0.7499, 0.8805, 0.0137], ["Sc", 0.405, 0.9711, 0.4748], ["O", 0.4787, 0.6081, 0.3801], ["O", 0.0316, 0.4278, 0.4189], ["Sc", 0.3436, 0.2541, 0.2745], ["Sc", 0.5414, 0.0846, 0.2043], ["O", 0.0004, 0.7921, 0.9702]]}, "structure_after_r2scan": {"lattice_angstrom": [[11.361, 0.054, -0.036], [0.054, 10.975, -0.269], [-0.036, -0.269, 10.641]], "sites_fractional": [["Sc", 0.4635, 0.0682, 0.8464], ["O", 0.903, 0.1657, 0.3543], ["O", 0.448, 0.6665, 0.6571], ["Sc", 0.6989, 0.5077, 0.5541], ["Sc", 0.7408, 0.808, 0.1777], ["O", 0.2783, 0.9314, 0.6086], ["O", 0.0003, 0.7875, 0.5661], ["Sc", 0.0978, 0.3775, 0.2555], ["O", 0.956, 0.6552, 0.3478], ["O", 0.718, 0.1232, 0.1741], ["O", 0.6506, 0.6989, 0.8666], ["O", 0.2705, 0.0202, 0.8671], ["O", 0.0012, 0.2853, 0.6441], ["O", 0.1819, 0.2252, 0.3682], ["Sc", 0.2822, 0.9031, 0.1898], ["Lu", 0.5425, 0.4587, 0.2678], ["Sc", 0.2609, 0.526, 0.0874], ["O", 0.1326, 0.2291, 0.8575], ["Sc", 0.6287, 0.3177, 0.7623], ["Sc", 0.9074, 0.5007, 0.0183], ["O", 0.5242, 0.0204, 0.0265], ["Sc", 0.9212, 0.46, 0.7181], ["Sc", 0.1417, 0.8606, 0.4964], ["Sc", 0.956, 0.1992, 0.8284], ["O", 0.6267, 0.9308, 0.2897], ["O", 0.5474, 0.9039, 0.5563], ["O", 0.453, 0.1259, 0.3916], ["Sc", 0.7762, 0.0284, 0.3412], ["O", 0.0741, 0.5392, 0.6923], ["O", 0.266, 0.2029, 0.6403], ["O", 0.4463, 0.5009, 0.0937], ["O", 0.3858, 0.8588, 0.3557], ["Sc", 0.3261, 0.7834, 0.7141], ["Sc", 0.8331, 0.763, 0.8863], ["O", 0.8327, 0.1165, 0.6882], ["Sc", 0.6745, 0.0321, 0.6298], ["O", 0.919, 0.4056, 0.1869], ["O", 0.8672, 0.5693, 0.5646], ["O", 0.2756, 0.431, 0.6244], ["Sc", 0.8579, 0.2289, 0.5411], ["Lu", 0.0185, 0.7504, 0.1756], ["O", 0.3716, 0.2388, 0.9071], ["Lu", 0.0642, 0.0688, 0.3054], ["Sc", 0.1817, 0.0738, 0.7105], ["Sc", 0.1542, 0.3147, 0.5402], ["Sc", 0.8314, 0.743, 0.4965], ["O", 0.0632, 0.0276, 0.5328], ["Sc", 0.1, 0.6175, 0.8668], ["O", 0.2664, 0.7229, 0.1451], ["O", 0.8088, 0.8278, 0.7169], ["Sc", 0.5687, 0.848, 0.9659], ["Sc", 0.8144, 0.5458, 0.2735], ["Sc", 0.5658, 0.775, 0.3984], ["Sc", 0.8757, 0.2246, 0.1574], ["O", 0.2398, 0.4969, 0.8994], ["O", 0.7974, 0.9345, 0.5029], ["O", 0.3413, 0.0816, 0.1796], ["O", 0.0514, 0.1993, 0.1583], ["O", 0.6093, 0.2079, 0.9097], ["O", 0.8469, 0.6642, 0.114], ["O", 0.8689, 0.1465, 0.9814], ["O", 0.9027, 0.3666, 0.883], ["O", 0.6595, 0.6892, 0.5509], ["O", 0.6932, 0.1581, 0.4784], ["O", 0.5344, 0.1611, 0.6669], ["O", 0.7015, 0.4429, 0.3814], ["O", 0.2521, 0.332, 0.1388], ["O", 0.5728, 0.7419, 0.1095], ["Sc", 0.1199, 0.9056, 0.9181], ["O", 0.6891, 0.4886, 0.1287], ["O", 0.891, 0.9087, 0.2446], ["Sc", 0.592, 0.5789, 0.0081], ["Sc", 0.4063, 0.5134, 0.5526], ["O", 0.5648, 0.4389, 0.8807], ["O", 0.6314, 0.9794, 0.8047], ["Sc", 0.4947, 0.3246, 0.0074], ["O", 0.0295, 0.0074, 0.7957], ["O", 0.1946, 0.7605, 0.8259], ["O", 0.0702, 0.5646, 0.0584], ["O", 0.7218, 0.7042, 0.3319], ["O", 0.1456, 0.9758, 0.0939], ["O", 0.2199, 0.6893, 0.5026], ["O", 0.5084, 0.2699, 0.1877], ["Sc", 0.2998, 0.6754, 0.3318], ["Sc", 0.2637, 0.342, 0.7951], ["O", 0.1442, 0.8786, 0.3121], ["O", 0.5499, 0.4142, 0.6135], ["Sc", 0.5385, 0.2515, 0.5018], ["O", 0.4281, 0.3715, 0.4052], ["Sc", 0.054, 0.5952, 0.5112], ["O", 0.9047, 0.5953, 0.8563], ["Sc", 0.7131, 0.0709, 0.9751], ["Sc", 0.5951, 0.7772, 0.7051], ["Sc", 0.9277, 0.9486, 0.6465], ["Lu", 0.2138, 0.1597, 0.0297], ["O", 0.4506, 0.8599, 0.8201], ["O", 0.2122, 0.5278, 0.2769], ["O", 0.7703, 0.3639, 0.6506], ["O", 0.7435, 0.8888, 0.0072], ["Sc", 0.4068, 0.9877, 0.4931], ["O", 0.4633, 0.6157, 0.3799], ["O", 0.0547, 0.4242, 0.4338], ["Sc", 0.3427, 0.2475, 0.2851], ["Sc", 0.5387, 0.0816, 0.2076], ["O", 0.0002, 0.7896, 0.9691]]}, "run_times": ["r²SCAN and HSE06 on the channel's crystal in our DFT code (4 atoms): 11 s on 16 vCPUs (Intel Xeon).", "melt and quench of the insulator on the channel with PET-MAD, 10 runs (287 atoms): 831 to 2,193 s each on 16 vCPUs (AMD EPYC, Intel Xeon).", "r²SCAN relaxation of the stack in our DFT code, 10 runs (377 atoms): 356 to 1,057 s each on 16 vCPUs (AMD EPYC, Intel Xeon).", "melt, quench and vibrations of the glass with PET-MAD, on its energy's gradient, 6 runs (105 atoms): 2,833 to 3,141 s each on 4 vCPUs (AMD EPYC).", "r²SCAN relaxation of the glass in our DFT code, 6 runs (105 atoms): 116 to 1,113 s each on 16 vCPUs (AMD EPYC, Intel Xeon).", "levels of the glass in our DFT code, once with HSE06 and twice with dielectric-dependent PBE0, 6 runs (105 atoms): 228 to 482 s each on 16 vCPUs (AMD EPYC, Intel Xeon)."]}